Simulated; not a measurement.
{"formula": "CaTa2O6", "space_group": "C2/m", "property": "Bader charges", "method": {"name": "r²SCAN, with Bader's analysis of the density", "program": "our DFT code", "known_error": "In our tests on over 100 crystals, our DFT code's and VASP's mean charges of an element differed by 0.01 e in the median, and by about 0.3 e at most, in perchlorates, where our DFT code's match a calculation with all the electrons."}, "notes": ["Sites are numbered by element in the order of the structure's list, and are given only where an element's atoms differ by 0.05 e or more.", "A Bader charge is not an oxidation state: in a salt it's usually smaller, and in an alloy it also counts how the atoms share the space.", "Our own script averages the atoms' charges, and gives any maximum of the density on a bond between two like atoms of a non-metal or metalloid to those atoms.", "The values leave out spin–orbit coupling.", "The remaining notes are on the crystal's structure and ground state.", "In a wide-gap oxide of Ti, V, Nb, Ta, Mo or W, the gap in r²SCAN is typically 0 to 15% below the measured edge of absorption, by our tests."], "values": {"mean_charges_e": {"Ca": 1.67, "Ta": 2.96, "O": -1.27}, "charges_of_unlike_sites_e": {"O1": -1.26, "O2": -1.31, "O3": -1.23}, "mean_basin_volumes_Å3": {"Ca": 12.3, "Ta": 9.6, "O": 15.4}}, "structure": {"cell": {"a": 9.976, "b": 3.817, "c": 7.241, "beta": 116.1}, "sites": [["Ca", "2a", 0, 0, 0], ["Ta", "4i", 0.1785, 0, 0.626], ["O", "4i", 0.0158, 0, 0.6862], ["O", "4i", 0.2995, 0, 0.4336], ["O", "4i", 0.3369, 0, 0.8786]], "relaxed_in": "r²SCAN", "starting_structure": "a calculated one from the Alexandria database"}, "ground_state": {"method": "r²SCAN", "program": "our DFT code", "energy_above_hull_meV_per_atom": 46, "magnetic_order": "none"}, "notes_on_the_results": {"notes": ["The remaining notes are on the crystal's structure and ground state.", "The crystal lies 46 meV per atom above another structure of this formula, a measured one (COD 9012587) in space group Pnma."]}, "run_times": {"this_property": ["Our DFT code, r²SCAN single point with Bader charges (9 atoms, 375 k-points): 11 s on 4 vCPUs (AMD EPYC)."]}}